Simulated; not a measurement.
{"fragment": "AlFI", "formula": "AlFI", "face": "D0₂₃-ZrAl₃(110)", "about": "Part of a network of reactions for the thermal atomic layer deposition of ZrAl3 on itself. The slab was cut from the crystal at rev-vdW-DF2's lattice (a = 4.007, c = 17.296 Å), and is 8.6 Å thick, with its lowest 57% of atoms held and Al outermost. In rev-vdW-DF2 it had the lowest surface energy of 26 endings of 5 low-index faces that aren't polar, each in its smallest cell, at chemical potentials midway between those of the film's equilibria with its two neighbouring solids. In rev-vdW-DF2's tests of this slab with Cl, CO and an adatom, a finer k-mesh than the energies' moved an energy of adsorption by up to 0.03 eV (1.9%), a wider cell (where the site was the same) by 0.01 eV (0.7%), and more held layers by 0.05 eV (3.6%), where the percentages are of those energies' mean size. The film is taken to be this form of the crystal, though it may grow in another, or be amorphous.", "method": "Plane-wave PAW DFT. rev-vdW-DF2 made the structures and vibrations, from starts that learned potentials proposed, and r²SCAN+rVV10, optB88-vdW and RPBE are single points on those structures. optB88-vdW is close kin to rev-vdW-DF2, so their agreement shows little, and RPBE has no dispersion, so it binds large fragments too weakly. A star marks what is adsorbed. Each fragment is alone in its cell on a clean face, where a film that grows is crowded and rough. Energies are electronic, with no zero-point energy unless they say so. The slab is Al66Zr18, with its lowest 48 atoms held, in a cell of 1.47 nm² by 25 Å, with a dipole correction. Its k-mesh is 2×2 shifted for structures and 3×3 shifted for energies, which are extrapolated from a Gaussian smearing of 0.2 eV. Each energy had a search for lower electronic states. rev-vdW-DF2's also tested for a magnet, and the other methods have spin only where it found one. Free molecules and solids were relaxed in rev-vdW-DF2 too, in cells and meshes of their own, and each method has one cutoff for them and the slab. Atoms count as bonded within 1.22 times the sum of their covalent radii plus 0.1 Å, and hollows of different stacking aren't told apart. Wavenumbers are with the slab held still, so by the reduced mass the stretch of a bond to one of its atoms is too low, by up to about half where that atom is much the lighter.", "search": "The learned potential PET-MAD relaxed 112 starts, which were made by docking it at random sites. It then tried 64 changes to the lowest. Another learned potential relaxed 144 more starts. DFT relaxed 5 of the proposed structures.", "known_errors": ["Against 9 binding energies of H, O and small molecules on Ru, Rh and Ir, derived from measurements, the mean absolute error was 0.33 eV (29% of the mean size) in rev-vdW-DF2, 0.49 (43%) in r²SCAN+rVV10, 0.33 (29%) in optB88-vdW and 0.29 (25%) in RPBE. In rev-vdW-DF2, all of them were too strong. RPBE's error is mostly that of NH₃ and two alkanes, which it binds too weakly or not at all. In rev-vdW-DF2, 7 differences between them of over 0.2 eV (0.61 on average) were 25% off, and 100% had the right sign. So rev-vdW-DF2 missed our pass mark (0.2 eV and 25%, with differences under 50% off and 85% right in sign). Trends between faces are barely tested. No measured case had a halogen, a precursor or a large ligand, or was on Mo or a compound.", "In all 26 whole reactions that were checked against tabulated enthalpies (of metal halides, carbonyls and RuO₄), all four methods put the way from the gaseous precursor to the film too far uphill, by a mean 1.6 to 1.9 eV a molecule (47% to 57% of the mean size). Their spread doesn't show this error, and how it's shared among the steps is unknown.", "A random 75 early fragments were searched again, about three times as hard and from another seed. In rev-vdW-DF2 that found a state over 0.1 eV lower (3% of a mean formation energy) in 6 of them, by at most 0.8 eV. The larger ones among them had had about 50 to 65 starts on PET-MAD, where later ones have 112."], "first_starts_that_became_something_else_on_PET-MAD": {"AlF* + I*": 14, "AlI* + F*": 2}, "formation_energy_eV": {"reaction": "Al(solid) + HF(g) + HI(g) → AlFI* + H2(g)", "rev-vdW-DF2": -3.66, "r²SCAN+rVV10": -3.81, "optB88-vdW": -3.86, "RPBE": -3.12, "range": "0.74 eV, 20% of their mean size (0.20 eV without RPBE)", "signs": "agree"}, "in_rev-vdW-DF2": {"bonded": "Al to 4 Al and 1 Zr; F to 1 Al", "bonds_to_the_slab_Å": {"Al1–Zr(s)": [2.72], "Al1–Al(s)": [2.8, 2.94, 2.96, 3.09], "F2–Al(s)": [1.93]}, "own_bonds_Å": {"Al1–F2": 1.83, "Al1–I3": 2.53}, "bader_charge_e": -0.72, "bader_charges_e": {"Al1": 0.96, "F2": -0.98, "I3": -0.7}, "work_function_eV": {"clean": 4.21, "with_it": 4.5}, "d_band_centre_of_the_bonded_atoms_when_clean_eV": 1.24, "largest_move_of_a_slab_atom_Å": 0.18, "wavenumbers_cm-1": "17 23 78 110 154 181 272 376 485", "poses_and_their_eV_above_it_on_the_structures_mesh": [["Al to 4 Al and 1 Zr; F to 1 Al", 0.0], ["Al to 4 Al and 1 Zr; F to 1 Al", 0.06], ["Al to 4 Al and 1 Zr; I to 1 Al", 0.08], ["Al to 4 Al and 1 Zr; I to 1 Al", 0.11]], "structure_Å": "Al1 0.00 0.00 1.20; F2 -1.78 0.13 1.64; I3 1.35 0.20 3.34; Zr(s) 0.30 -0.12 -1.50; Al(s) 2.79 -0.60 0.01; Al(s) 0.78 -2.61 0.04; Al(s) -2.42 0.38 -0.17; Al(s) -0.27 2.50 -0.33"}, "run_times": ["a search for a fragment's poses with the learned potential PET-MAD (87 atoms): 559 s on 16 vCPUs (AMD EPYC).", "relaxations with a learned potential, and not DFT (87 atoms): 16 s on one shared H100.", "rev-vdW-DF2 relaxation of a slab, 6 runs (84 to 87 atoms): 34 to 209 s each on 16 vCPUs (AMD EPYC, Intel Xeon).", "rev-vdW-DF2 single point on a slab, with a search for lower electronic states, 4 runs (84 to 87 atoms): 63 to 483 s each on 16 vCPUs (AMD EPYC, Intel Xeon).", "r²SCAN+rVV10 single point on a slab, with a search for lower electronic states, 2 runs (84 to 87 atoms): 99 to 149 s each on 16 vCPUs (AMD EPYC, Intel Xeon).", "optB88-vdW single point on a slab, with a search for lower electronic states, 2 runs (84 to 87 atoms): 24 to 56 s each on 16 vCPUs (AMD EPYC).", "RPBE single point on a slab, with a search for lower electronic states, 2 runs (84 to 87 atoms): 31 to 137 s each on 16 vCPUs (AMD EPYC, Intel Xeon).", "rev-vdW-DF2 force constants of an adsorbate by finite differences in the DFT code (87 atoms): 728 s on 16 vCPUs (Intel Xeon)."]}